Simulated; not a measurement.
{"formula": "Y3Mg3RhPtCu", "space_group": "P-6", "property": "electric field gradients and quadrupole couplings", "method": {"name": "r²SCAN", "program": "dft", "known_error": "These runs use's own PAW data, which differ from the ground state's."}, "notes": ["The gradients are for atoms at rest. Vzz is the tensor's principal value of largest size. A coupling is the size of eQVzz/h, for the isotope's tabulated quadrupole moment Q (Stone, IAEA, INDC(NDS)-0833, 2021).", "Spin–orbit coupling is left out, which can move the gradients at and beside Pt. In our tests it moved some heavy elements' by next to nothing, and Bi's in Bi₂Se₃ by over half.", "We haven't compared a gradient at Pt with measurement, so the known error doesn't cover it."], "caution": "Some of these results are doubtful; see the notes after them.", "values": {"sites": {"Y": {"Vzz_1e21_V_per_m2": 4.1, "asymmetry": 0.63}, "Mg": {"Vzz_1e21_V_per_m2": -0.4, "asymmetry": 0.22, "isotope": "25Mg", "quadrupole_coupling_size_MHz": 1.95, "highest_NQR_line_MHz": 0.578}, "Rh": {"Vzz_1e21_V_per_m2": 7.83, "asymmetry": 0.0}, "Pt": {"Vzz_1e21_V_per_m2": 18.6, "asymmetry": 0.0, "Vzz_axis": "along c"}, "Cu": {"Vzz_1e21_V_per_m2": 1.02, "asymmetry": 0.0, "isotope": "63Cu", "quadrupole_coupling_size_MHz": 5.43, "highest_NQR_line_MHz": 2.72}}}, "structure": {"cell": {"a": 7.417, "c": 3.955}, "sites": [["Y", "3j", 0.0799, 0.3278, 0], ["Mg", "3k", 0.4234, 0.3344, 0.5], ["Rh", "1b", 0, 0, 0.5], ["Pt", "1d", "1/3", "2/3", 0.5], ["Cu", "1e", "2/3", "1/3", 0]], "relaxed_in": "r²SCAN", "starting_structure": "a calculated one from the Open Quantum Materials Database"}, "ground_state": {"method": "r²SCAN", "program": "dft", "energy_above_hull_meV_per_atom": 1, "magnetic_order": "none"}, "notes_on_the_results": {"notes": ["By Löwdin's projections in the DFT code, Pt's d orbitals hold 9.17 electrons, and dxy + dx²−y² − (dxz + dyz)/2 − dz² is +0.02, with z along the axis of Vzz. These counts move charge from anions to cations, so they compare only between sites with like neighbours, and to about 0.03 electron. A positive imbalance makes Vzz more positive, but uneven p orbitals, which aren't counted, often outweigh it.", "The gradient at Pt is what is left of large parts that cancel.", "At Y, Mg, Rh and Cu, a coarser mesh of k-points may change the gradient by up to a quarter, or by 0.04 × 10²¹ V/m² where it is small."]}, "run_times": {"this_property": ["r²SCAN single point with electric field gradients (9 atoms, 2,541 k-points): 2.2 min on 4 vCPUs (Intel Xeon).", "r²SCAN single point with electric field gradients on a coarser k-mesh as a check (9 atoms, 1,200 k-points): 1.7 min on 4 vCPUs (Intel Xeon).", "r²SCAN single point (9 atoms, 637 k-points): 37 s on 4 vCPUs (AMD EPYC).", "Together these used 18 vCPU-minutes."]}}